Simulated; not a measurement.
{"series": "Pt(CH3)3(Cp)* → Pt(CH3)3* + (Cp)* (Cp is cyclopentadienyl, C5H5), on the clean faces of conductors", "what_changes": "the face", "about": "These values are gathered from the members' own records, and the series may have further members that aren't given here. A pair of members is compared in the methods that have both. The methods disagree on it if two put it in opposite orders, each by more than any stated margin, and it's otherwise too close to tell if one is within that margin. Signs are counted likewise. A percentage is null where the mean size is within the margin. Agreement between methods doesn't show that they're right.", "quantities": [{"quantity": "the reaction's energy, in eV", "methods_and_checks": ["Plane-wave PAW DFT. rev-vdW-DF2 made the structures and vibrations, from starts that learned potentials proposed, and r²SCAN+rVV10, optB88-vdW and RPBE are single points on those structures. optB88-vdW is close kin to rev-vdW-DF2, so their agreement shows little, and RPBE has no dispersion, so it binds large fragments too weakly. A star marks what is adsorbed. Each fragment is alone in its cell on a clean face, where a film that grows is crowded and rough. Energies are electronic, with no zero-point energy unless they say so. Against 9 binding energies of H, O and small molecules on Ru, Rh and Ir, derived from measurements, the mean absolute error was 0.33 eV (29% of the mean size) in rev-vdW-DF2, 0.49 (43%) in r²SCAN+rVV10, 0.33 (29%) in optB88-vdW and 0.29 (25%) in RPBE. In rev-vdW-DF2, all of them were too strong. RPBE's error is mostly that of NH₃ and two alkanes, which it binds too weakly or not at all. In rev-vdW-DF2, 7 differences between them of over 0.2 eV (0.61 on average) were 25% off, and 100% had the right sign. So rev-vdW-DF2 missed our pass mark (0.2 eV and 25%, with differences under 50% off and 85% right in sign). Trends between faces are barely tested. No measured case had a halogen, a precursor or a large ligand, or was on Mo or a compound. In all 26 whole reactions that were checked against tabulated enthalpies (of metal halides, carbonyls and RuO₄), all four methods put the way from the gaseous precursor to the film too far uphill, by a mean 1.6 to 1.9 eV a molecule (47% to 57% of the mean size). Their spread doesn't show this error, and how it's shared among the steps is unknown."], "members": [{"member": "Pt(111)", "note": "Pt(CH3)3(Cp)* is taken as it lands from the gas, with no full bond from its Pt to the slab. A form with one may be much lower, and may be the one in which it lands on another face.", "rev-vdW-DF2": -2.43, "r²SCAN+rVV10": -2.7, "optB88-vdW": -2.38, "RPBE": -1.78}, {"member": "PtSi(011)", "note": "Pt(CH3)3(Cp)* is taken as it lands from the gas, with no full bond from its Pt to the slab. A form with one may be much lower, and may be the one in which it lands on another face.", "rev-vdW-DF2": -1.96, "r²SCAN+rVV10": -2.26, "optB88-vdW": -1.86, "RPBE": -1.53}], "agreement": {"margin": 0.05, "all methods but RPBE": {"on_each_member's_sign": {"agree": 2, "disagree": 0}, "on_each_pair's_order": {"agree": 1, "disagree": 0}}, "all methods": {"on_each_member's_sign": {"agree": 2, "disagree": 0}, "on_each_pair's_order": {"agree": 1, "disagree": 0}}, "r²SCAN+rVV10 against rev-vdW-DF2": {"on_each_member's_sign": {"agree": 2, "disagree": 0}, "on_each_pair's_order": {"agree": 1, "disagree": 0}, "mean_difference": -0.285, "mean_absolute_difference_as_percent_of_the_mean_size": 13.0, "mean_absolute_difference_in_changes_between_members_as_percent_of_their_mean_size": 6.4}, "optB88-vdW against rev-vdW-DF2": {"on_each_member's_sign": {"agree": 2, "disagree": 0}, "on_each_pair's_order": {"agree": 1, "disagree": 0}, "mean_difference": 0.075, "mean_absolute_difference_as_percent_of_the_mean_size": 3.4, "mean_absolute_difference_in_changes_between_members_as_percent_of_their_mean_size": 10.6}, "RPBE against rev-vdW-DF2": {"on_each_member's_sign": {"agree": 2, "disagree": 0}, "on_each_pair's_order": {"agree": 1, "disagree": 0}, "mean_difference": 0.54, "mean_absolute_difference_as_percent_of_the_mean_size": 24.6, "mean_absolute_difference_in_changes_between_members_as_percent_of_their_mean_size": 46.8}}}, {"quantity": "the barrier, as the rise from the reactants to the highest of them, the top and the products, in eV", "methods_and_checks": ["Plane-wave PAW DFT. rev-vdW-DF2 made the structures and vibrations, from starts that learned potentials proposed, and r²SCAN+rVV10, optB88-vdW and RPBE are single points on those structures. optB88-vdW is close kin to rev-vdW-DF2, so their agreement shows little, and RPBE has no dispersion, so it binds large fragments too weakly. A star marks what is adsorbed. Each fragment is alone in its cell on a clean face, where a film that grows is crowded and rough. Energies are electronic, with no zero-point energy unless they say so. Against 15 barriers of small molecules on Ru, Rh, Ir and NiAl, derived from measurements (three are those of functionals that match molecular beams, one of them RPBE), the mean absolute error was 0.41 eV (46% of the mean size) in rev-vdW-DF2, 0.50 (55%) in r²SCAN+rVV10, 0.35 (39%) in optB88-vdW and 0.16 (18%) in RPBE. On average rev-vdW-DF2 put the 7 from the gas 0.56 eV (77%) too low, the 5 splittings on the surface 0.29 eV (31%) too low and the 3 recombinations 0.28 eV (22%) too high. In rev-vdW-DF2, 29 differences between them of over 0.2 eV (0.87 on average) were 58% off, and 86% had the right sign. So rev-vdW-DF2 missed our pass mark (0.2 eV and 25%, with differences under 50% off and 85% right in sign). RPBE met it. Trends between faces are barely tested. No measured case had a halogen, a precursor or a large ligand, or was on Mo or a silicide. In all 26 whole reactions that were checked against tabulated enthalpies (of metal halides, carbonyls and RuO₄), all four methods put the way from the gaseous precursor to the film too far uphill, by a mean 1.6 to 1.9 eV a molecule (47% to 57% of the mean size). Their spread doesn't show this error, and how it's shared among the steps is unknown."], "members": [{"member": "Pt(111)", "note": "On the lowest proposed path DFT couldn't converge this step's saddle, so the barrier is only an estimate, which may be too high or too low. Pt(CH3)3(Cp)* is taken as it lands from the gas, with no full bond from its Pt to the slab. A form with one may be much lower, and may be the one in which it lands on another face.", "rev-vdW-DF2": 0.56, "r²SCAN+rVV10": 0.49, "optB88-vdW": 0.6, "RPBE": 0.92}, {"member": "PtSi(011)", "note": "On the lowest proposed path DFT couldn't converge this step's saddle, so the barrier is only an estimate, which may be too high or too low. Pt(CH3)3(Cp)* is taken as it lands from the gas, with no full bond from its Pt to the slab. A form with one may be much lower, and may be the one in which it lands on another face. ", "r²SCAN+rVV10": 0.73, "optB88-vdW": 0.68, "RPBE": 0.71}]}]}